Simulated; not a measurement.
{"formula": "Pt2MnAl", "space_group": "I4/mmm", "property": "phonon spectrum", "method": {"name": "harmonic phonons by finite displacements in r²SCAN", "program": "Our DFT code for the forces and phonopy 4.13 for the interpolation, with our own scripts for the force constants and sums", "known_error": "In our tests of r²SCAN, 11 of 136 crystals with a measured structure had an imaginary mode, and in 7 crystals whose lowest mode was at 20i to 73i cm⁻¹, VASP's lay within 9 cm⁻¹ of it."}, "notes": ["The force constants are from frozen waves at 7 distinct wavevectors, on a superlattice that is at least 12 Å across.", "In its magnetic state the force constants repeat in a cell 2 times the primitive one, in which modes are counted.", "The electrons are smeared by 0.15 eV, which weakens any anomaly that comes from the Fermi surface.", "The modes are counted in a larger cell than the crystal's primitive one, and each wave holds several of the crystal's own. So Γ, the zone's boundary and a wave that doubles the cell are here the larger cell's, and no frequency counts as the crystal's value at one of those.", "The k-points can move a metal's low modes far: in our tests a denser mesh raised one by half in one metal, and made a large imaginary one real in another.", "A negative frequency is an imaginary one.", "Wavevectors q are in the reciprocal axes of the conventional cell.", "The values leave out spin–orbit coupling.", "The remaining notes are on the crystal's structure and ground state.", "r²SCAN can give a metal moments that are too large, or that the real one lacks, and can choose the wrong order."], "caution": "Some of these results are doubtful; see the notes after them.", "values": {"has_imaginary_modes": true, "most_imaginary_frequency_cm-1": -40, "most_imaginary_at": "q = (1/2, 0, 0), in the larger cell", "highest_frequency_cm-1": 324, "dispersion_in_the_larger_cell_cm-1": {"(ζ, 0, 0)": {"ζ = 0": [-36, -36, 0, 0, 0, 68, 92, 92, 93, 93, 142, 155, 170, 186, 211, 211, 218, 218, 247, 247, 255, 255, 298, 324], "ζ = 1/8*": [-38, -10, -9, 22, 41, 69, 88, 90, 91, 92, 141, 151, 173, 186, 212, 214, 218, 218, 246, 247, 253, 257, 298, 322], "ζ = 1/4*": [-41, -22, 40, 52, 69, 70, 80, 84, 88, 89, 138, 142, 179, 188, 216, 219, 219, 221, 245, 249, 250, 263, 298, 316], "ζ = 3/8*": [-43, -33, 51, 63, 73, 77, 78, 82, 85, 85, 133, 133, 185, 188, 220, 220, 220, 223, 244, 246, 261, 269, 299, 309], "ζ = 1/2": [-40, -40, 56, 56, 77, 77, 82, 82, 84, 84, 129, 129, 188, 188, 221, 221, 221, 221, 244, 244, 269, 269, 303, 303]}, "(ζ, ζ, 0)": {"ζ = 0": [-36, -36, 0, 0, 0, 68, 92, 92, 93, 93, 142, 155, 170, 186, 211, 211, 218, 218, 247, 247, 255, 255, 298, 324], "ζ = 1/8*": [-26, 18, 31, 36, 44, 70, 84, 88, 91, 92, 140, 148, 176, 187, 211, 214, 219, 222, 247, 247, 252, 259, 297, 320], "ζ = 1/4*": [35, 53, 60, 68, 72, 72, 76, 79, 88, 89, 133, 133, 187, 191, 205, 214, 215, 228, 247, 247, 266, 274, 296, 309], "ζ = 3/8*": [62, 66, 69, 73, 74, 80, 83, 85, 96, 98, 121, 122, 196, 197, 197, 200, 220, 226, 247, 248, 291, 292, 294, 298], "ζ = 1/2": [71, 71, 74, 74, 76, 76, 83, 83, 107, 107, 116, 116, 194, 194, 200, 200, 223, 223, 248, 248, 293, 293, 301, 301]}, "(0, 0, ζ)": {"ζ = 0": [-36, -36, 0, 0, 0, 68, 92, 92, 93, 93, 142, 155, 170, 186, 211, 211, 218, 218, 247, 247, 255, 255, 298, 324], "ζ = 1/8*": [-32, -32, 17, 17, 35, 72, 91, 91, 92, 92, 140, 153, 175, 190, 210, 210, 218, 218, 247, 247, 254, 254, 296, 322], "ζ = 1/4*": [-13, -13, 33, 33, 68, 82, 86, 86, 89, 89, 133, 146, 187, 202, 211, 211, 217, 217, 248, 248, 253, 253, 292, 315], "ζ = 3/8*": [34, 34, 47, 47, 79, 79, 84, 84, 95, 96, 123, 134, 202, 211, 211, 213, 216, 216, 249, 249, 252, 252, 290, 305], "ζ = 1/2": [48, 48, 51, 51, 75, 75, 80, 80, 110, 110, 117, 117, 211, 211, 213, 213, 216, 216, 250, 250, 251, 251, 295, 295]}}, "density_of_states": {"bin_width_cm-1": 20, "percent_of_modes": [1, 3, 6, 17, 12, 5, 5, 1, 0, 4, 15, 6, 12, 4, 7, 2, 0], "percent_imaginary": 1.6}, "mean_frequency_cm-1": null, "zero_point_energy_meV_per_atom": null, "vibrational_entropy_J_per_K_mol_atoms": null, "isochoric_heat_capacity_J_per_K_mol_atoms": null}, "structure": {"cell": {"a": 4.541, "c": 5.687}, "sites": [["Pt", "4d", 0, 0.5, 0.25], ["Mn", "2a", 0, 0, 0], ["Al", "2b", 0, 0, 0.5]], "relaxed_in": "r²SCAN", "starting_structure": "a calculated one from the Materials Project"}, "ground_state": {"method": "r²SCAN", "program": "our DFT code", "energy_above_hull_meV_per_atom": 54, "magnetic_order": "antiferromagnetic", "kind_of_order_is_decided_in_this_method": false}, "notes_on_the_results": {"notes": ["The imaginary modes weren't calculated again with more k-points, although too few can make one where the bands are steep.", "There are imaginary modes at 2 of the 7 wavevectors that were calculated. The lowest calculated mode is 40i cm⁻¹ at q = (1/2, 0, 0). It has 84% of its kinetic energy on Pt and 11% on Mn, and moves the atoms mostly perpendicular to c. So in r²SCAN the crystal would distort at 0 K, but that functional can invent such a mode in a magnetic metal. In our test it gave a stable ferromagnet (hcp Co) a mode of about 250i cm⁻¹ in two codes, where PBEsol has a real one at 266 cm⁻¹.", "At Γ the optical modes are at 36i (×2), 68, 92 (×2), 93 (×2), 142, 155, 170, 186, 211 (×2), 218 (×2), 247 (×2), 255 (×2), 298 and 324 cm⁻¹.", "On the zone's boundary, where a wave doubles the cell, the lowest mode at each point is 40i cm⁻¹ at q = (1/2, 0, 0), 37 cm⁻¹ at q = (1/2, 0, 1/2), 48 cm⁻¹ at q = (0, 0, 1/2), 71 cm⁻¹ at q = (1/2, 1/2, 0) and 73 cm⁻¹ at q = (1/2, 1/2, 1/2).", "The sums over the modes don't count as values, since they need every mode to be real. With every imaginary mode, which is 1.6% of all, taken as a real one of the same size, the sums over the zone give a mean frequency of 160 cm⁻¹, a zero-point energy of 29.7 meV per atom, and at 298 K an entropy of 37.1 and a heat capacity of 23.4 J/(K·mol of atoms). The lowest gap in the spectrum runs from 155 to 170 cm⁻¹.", "The forces are those of its calculated antiferromagnetic order at 0 K.", "The dispersion's lines are in the reciprocal axes of the conventional cell, and run from Γ up to the wave that doubles the cell in which modes are counted, so each point also has the modes that are folded onto it. A point with * is interpolated, which is least sure for the lowest branches, and can make a real mode imaginary. A mode with * that lies below the lowest calculated one may be the interpolation's own error.", "The remaining notes are on the crystal's structure and ground state.", "The crystal's relaxation began in space group Fm-3m with 4 atoms in the primitive cell, and didn't keep that symmetry.", "The magnetic order is undecided, since the lowest states are too close to rank with confidence."]}, "run_times": {"this_property": ["Our DFT code, r²SCAN single point, 27 runs (spin-polarised): from 26 s (16 atoms, 8×8×8 k-mesh) to 6.4 min (32 atoms, 256 k-points) on 16 vCPUs, summing to 1.7 h.", "phonopy, phonon spectrum and thermal properties from given force constants (8 atoms): 2 s on 4 vCPUs (AMD EPYC).", "phonopy, phonon density of states from given force constants (8 atoms): 2 s on 4 vCPUs (AMD EPYC).", "phonopy, phonon dispersion from given force constants (8 atoms): 2 s on 4 vCPUs (AMD EPYC).", "Together these used 28 vCPU-hours."]}}